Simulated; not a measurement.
{"capacitor": "A film of polar (Pca2₁) Hf₀.₅Zr₀.₅O₂ (111), 6 cation planes thick, at the polar bulk's lattice, between Cu(111) electrodes", "model": "It's a periodic stack at 0 K, which starts as one domain with abrupt, coherent interfaces, though the search may move their outermost anions. One slab of the electrode joins the film's top to the next image's bottom, which shorts the capacitor. The cell's area is 45.3 Å², each plane has 4 of the film's cations, and the electrodes are strained onto it. The alloy is one ordered arrangement, with the same composition in every layer, so its gap can differ from a random alloy's. Unless a change is named, the film starts stoichiometric, with each face ending in a whole plane of O, one for each outermost cation. Its polar axis is at about 55° to its normal. Polarisation is counted from the cubic fluorite's, with every O kept between its two planes of cations.", "method": "Plane-wave PAW DFT in VASP 6.6.1 at 520 eV, with 4 irreducible k-points, Gaussian smearing of 0.15 eV and no spin. For each face the learned potential PET-MAD proposed structures, from a basin-hopping search of the registry and the outermost atoms' places, at one orientation of the electrode. Where it found several low ones, they were ranked by three DFT steps each, in a film of 4 cation planes whose middle was held as in the bulk. The whole stack's atoms and its third cell vector were then relaxed in r²SCAN+rVV10, with PET-MAD proposing the steps. Every other method is a single point on that structure. A barrier is the distance from the Fermi level to the film's band edge, extrapolated to its outermost cations along the straight line of the electrostatic potential at its middle's atoms, whose slope is the field. In a polar (001) fluorite that line is fitted with a tail from each face, which falls to 31% a plane, so its field is the one that the middle would have without the faces' distortions. r²SCAN+rVV10's edges are those of a crystal that repeats the film's middle, on a Γ-centred mesh and without spin–orbit coupling. Each other method's edges are those, moved by its difference from r²SCAN+rVV10 in the bulk. r²SCAN+rVV10, PBEsol, LDA and RPBE, whose gaps are too small, are each self-consistent in the whole stack. The values with HSE06's edges keep r²SCAN+rVV10's potential and Fermi level in the stack. The polarisation is the Berry phase of the crystal that repeats the middle, and the displacement field adds the electrons' response to the film's field, by PBEsol's optical permittivity. A layer's offset is null where it lacks a fifth or more of the bulk's anions. A contact is a pair within 1.2 times the sum of its covalent radii, and isn't a bond where anions lie between two metals.", "known_errors": "These ideal interfaces miss our marks against measured ones, which are rough, oxidised and full of defects. Our 52 barriers with HSE06's edges are a mean of 0.6 eV (28%) off, counting three that we couldn't calculate as wholly wrong, and their changes between electrodes 0.47 eV (94%), with 71% of signs right. In GaN the Fermi level always came out too near the valence band, by up to 1.2 eV. In our own tests, HSE06 in the whole stack differed from its edges alone by a mean of 0.15 eV, and by up to 0.7 (25%). An electrode twice as thick moved two stacks' barriers by up to 0.07 eV (3%), and Quantum ESPRESSO matched VASP's PBEsol barriers to a mean of 0.01 eV (under 1%). The barriers' changes on switching also miss our mark. Eight are a mean of 0.7 eV (130%) from measured ones, which is worse than guessing no change. SrRuO₃'s screening length on BaTiO₃ is 2.1 and 3.4 times two measured ones. An electrode twice as thick moved two stacks' changes by 0.05 eV (14 and 10%). Faces of nearly the same energy can have very different barriers, and the search can miss a lower one. Between HfO₂, Hf₀.₅Zr₀.₅O₂ and ZrO₂ on one electrode, beyond the usual shift between those films, 30% of the barriers differed by over 0.25 eV (14% of their mean), and the worst by 2.5 eV, which can reverse the change on switching. So such a difference may come from the face that was found, and not from the film or electrode.", "numerical_checks": "The relaxation took 6 DFT points, and left a largest force of 0.024 eV/Å. A single point with spin ended with no moment over 0.05 µB. A finer k-mesh moves PBEsol's barriers by up to 0.003 eV (0.1% of its gap), and the voltage across the film from -0.123 to -0.127 V (by 3%).", "doubts": ["The electrode is strained by up to 5.7%."], "the_film's_bulk": {"lattice": "stress-free", "atoms_in_its_cell": 12, "that_cell's_r²SCAN+rVV10_edges_A": [5.245, 5.035, 5.057], "angles_deg": [90.0, 90.0, 90.0], "gaps_eV": {"r²SCAN+rVV10": 4.59, "PBEsol": 4.03, "LDA": 3.97, "RPBE": 4.14, "TASK": 5.33, "HSE06": 5.75}, "the_polar_phase's_r²SCAN+rVV10_polarisation_across_the_film_uC_per_cm2": 31.9, "its_PBEsol_optical_permittivity": 5.31}, "the_electrodes": {"crystal": "fcc Cu", "face": "Cu(111)", "r²SCAN+rVV10_bulk_a_b_c_A": [3.569, 3.569, 3.569], "principal_strains_to_fit_the_film_percent": [-3.2, -5.7], "atomic_planes": 5, "atoms_in_its_first_plane": {"Cu": 9}}, "on_switching": {"about": "The downward state is the upward one inverted. Each polarity has its own lowest interfaces, so these include any change in their bonding or registry, which a real electrode may not follow. The effective screening length is ε₀ times the barrier's change over the displacement field's, and is negative where that bonding outweighs the imperfect screening.", "either_electrode": {"electron_barrier_with_the_polarisation_pointing_away_less_towards_it_eV": {"r²SCAN+rVV10": 0.11, "PBEsol": 0.12, "LDA": 0.13, "RPBE": 0.11, "the_methods_agree_in_sign": "yes", "PBEsol_on_a_finer_k-mesh": 0.13}, "r²SCAN+rVV10_effective_screening_length_A": 0.017}}, "polarised_upwards": {"outcome": "It stays polar, with 95% of the bulk's polarisation across its middle.", "between_the_outermost_cation_planes_A": 14.75, "barriers_at_the_bottom_and_top_eV": {"HSE06's edges on r²SCAN+rVV10's line-up": {"for_electrons": [2.09, 1.97], "for_holes": [3.67, 3.78]}, "r²SCAN+rVV10": {"for_electrons": [1.66, 1.55], "for_holes": [2.93, 3.04]}, "PBEsol": {"for_electrons": [1.44, 1.32], "for_holes": [2.58, 2.71]}, "LDA": {"for_electrons": [1.39, 1.26], "for_holes": [2.58, 2.72]}, "RPBE": {"for_electrons": [1.49, 1.37], "for_holes": [2.66, 2.77]}, "PBEsol_on_a_finer_k-mesh": {"for_electrons": [1.44, 1.32], "for_holes": [2.58, 2.71]}}, "upward_field_in_the_film_MV_per_cm": {"r²SCAN+rVV10": -0.8, "PBEsol": -0.8, "LDA": -0.9, "RPBE": -0.8}, "r²SCAN+rVV10_in_the_middle": {"upward_polarisation_of_its_structure_at_no_field_uC_per_cm2": 30.3, "upward_displacement_field_uC_per_cm2": 30.0, "strain_across_the_film_percent": 0.0}, "r²SCAN+rVV10_cation_planes_from_the_bottom": {"height_A": [0.0, 2.95, 5.9, 8.85, 11.81, 14.75], "cations'_offset_above_their_layer's_anions_A": [0.14, 0.16, 0.16, 0.16, 0.16, 0.21], "that_offset_in_the_bulk_A": [0.17, 0.17, 0.17, 0.17, 0.17, 0.17], "states_at_the_Fermi_level_per_eV_and_cation": [0.032, 0.0018, 0.00011, 0.00026, 0.0042, 0.086], "nearest_phase_of_each_layer": ["polar upwards", "polar upwards", "polar upwards", "polar upwards", "polar upwards", "polar upwards, but distorted"], "cations'_mean_Bader_charge_e": [2.62, 2.68, 2.68, 2.68, 2.68, 2.57]}, "r²SCAN+rVV10_interfaces": {"bottom": {"outermost_cations_to_the_electrode's_first_plane_A": 2.95, "that_plane's_buckling_A": 0.45, "outermost_non-metals'_heights_beyond_those_cations_A": {"O": [0.63, 0.69, 0.84, 1.23]}, "contacts_from_the_film_to_the_electrode": [{"pair": "O–Cu", "per_nm2": 8.8, "shortest_and_mean_A": [1.98, 2.08]}, {"pair": "Hf–Cu", "per_nm2": 15.5, "shortest_and_mean_A": [3.08, 3.38]}, {"pair": "Zr–Cu", "per_nm2": 15.5, "shortest_and_mean_A": [3.1, 3.33]}], "Bader_charge_of_the_electrode's_nearer_half_e_per_nm2": 1.18, "outermost_non-metals'_mean_Bader_charges_e": {"O": -1.29}, "search": "PET-MAD relaxed 192 structures, and DFT tried 4. In J/m² over the chosen one they had 0.58, 0.21, 0.00, 0.14 in r²SCAN+rVV10, roughly, and -0.06, -0.04, 0.00, 0.04 on PET-MAD."}, "top": {"outermost_cations_to_the_electrode's_first_plane_A": 2.79, "that_plane's_buckling_A": 0.45, "outermost_non-metals'_heights_beyond_those_cations_A": {"O": [-0.14, 0.53, 0.74, 0.88]}, "contacts_from_the_film_to_the_electrode": [{"pair": "O–Cu", "per_nm2": 6.6, "shortest_and_mean_A": [2.01, 2.09]}, {"pair": "Hf–Cu", "per_nm2": 15.5, "shortest_and_mean_A": [2.89, 3.25]}, {"pair": "Zr–Cu", "per_nm2": 15.5, "shortest_and_mean_A": [2.99, 3.2]}], "Bader_charge_of_the_electrode's_nearer_half_e_per_nm2": -0.72, "outermost_non-metals'_mean_Bader_charges_e": {"O": -1.31}, "search": "PET-MAD relaxed 192 structures, and DFT tried 2. In J/m² over the chosen one they had 0.00, 0.01 in r²SCAN+rVV10, roughly, and 0.00, 0.00 on PET-MAD."}}, "r²SCAN+rVV10_structure": {"formula": "O48Hf12Zr12Cu45", "cell_A": [[-3.486, 6.227, 0.0], [-7.27, 0.0, 0.0], [1.817, -0.455, 28.998]], "only_these_atoms_are_printed": "those from 0.7 Å inside the outermost cations' planes to 3.7 Å outside", "atoms_x_y_z_A": "Cu -3.59 5.77 -3.14; Cu -2.43 3.69 -3.11; Cu -3.69 1.60 -3.01; Cu -8.43 5.76 -3.00; Cu -4.83 3.69 -3.00; Cu -6.00 5.77 -2.99; Cu -7.24 3.70 -2.82; Cu -1.29 1.60 -2.81; Cu -6.08 1.60 -2.70; O -8.30 4.59 -1.23; O -1.54 1.68 -0.84; O -3.75 4.33 -0.69; O -6.03 1.30 -0.63; O -5.92 5.40 -0.17; Hf -0.46 0.09 -0.13; Zr -4.24 0.08 -0.04; Zr -5.55 3.31 0.04; Hf -2.08 3.37 0.13; O -3.85 2.09 0.54; O -5.43 5.61 14.12; Hf -7.06 4.38 14.59; O -8.98 3.64 14.61; Zr -3.62 4.38 14.70; Zr -1.45 1.40 14.80; Hf -5.27 1.47 14.91; O -6.99 0.18 15.28; O -3.31 1.74 15.49; O -5.36 3.56 15.63; Cu -10.39 6.00 17.31; Cu -7.96 5.97 17.43; Cu -9.22 3.91 17.45; Cu -3.22 1.82 17.49; Cu -4.41 3.91 17.56; Cu -6.83 3.91 17.58; Cu -5.55 5.99 17.62; Cu -8.06 1.84 17.68; Cu -5.66 1.79 17.76"}}, "run_times": ["r²SCAN+rVV10 relaxation of the film's bulk crystal in VASP (12 atoms): 830 s on 32 vCPUs (AMD EPYC).", "r²SCAN+rVV10, PBEsol, LDA, RPBE, TASK band edges of the film's bulk crystal in VASP (12 atoms): 117 s on 32 vCPUs (AMD EPYC).", "HSE06 band edges of the film's bulk crystal in VASP (12 atoms): 3,415 s on 32 vCPUs (AMD EPYC).", "r²SCAN+rVV10 Berry phases and PBEsol optical permittivity of the film's bulk crystal in VASP (12 atoms): 938 s on 32 vCPUs (AMD EPYC).", "r²SCAN+rVV10 relaxation of an electrode's bulk crystal in VASP (4 atoms): 247 s on 16 vCPUs (AMD EPYC).", "search for an interface's structure with the learned potential PET-MAD, 2 runs (81 atoms): 389 to 390 s each on 32 vCPUs (Intel Xeon).", "first relaxation of a capacitor with the learned potential PET-MAD, 6 runs (93 to 117 atoms): 17 to 40 s each on 8 vCPUs (AMD EPYC).", "r²SCAN+rVV10 relaxation of a capacitor in VASP, with steps from PET-MAD, 7 runs (93 to 117 atoms): 1,446 to 3,135 s each on 32 vCPUs (AMD EPYC).", "r²SCAN+rVV10 single point of a capacitor in VASP, with Bader charges by critic2 (117 atoms): 1,265 s on 32 vCPUs (AMD EPYC).", "PBEsol, LDA, RPBE single points of a capacitor in VASP (117 atoms): 1,426 s on 32 vCPUs (Intel Xeon).", "PBEsol single point of a capacitor in VASP (117 atoms): 1,000 s on 32 vCPUs (AMD EPYC).", "r²SCAN+rVV10 single point of a capacitor with spin in VASP (117 atoms): 2,258 s on 32 vCPUs (AMD EPYC).", "single points of a capacitor in VASP, with no result: 1,445 s on 32 vCPUs (AMD EPYC).", "r²SCAN+rVV10 band edges and Berry phase of a crystal that repeats the film's middle in VASP (12 atoms): 80 s on 32 vCPUs (Intel Xeon)."]}